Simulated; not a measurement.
{"formula": "CePO4", "space_group": "P2_1/c", "property": "relaxed structure and ground state", "method": {"name": "optB88-vdW", "program": "VASP 6.6.1", "in_general": "The crystal is relaxed with density functional theory in VASP, a plane-wave PAW code, using optB88-vdW, a nonlocal van der Waals functional, with spin. DFT starts from a learned potential's guess (PET-MAD or PET-OMat) where that lies near the starting structure, and from the starting structure too where the guess goes far. A few collinear magnetic orders are tried wherever a moment survives, and the relaxation keeps the starting symmetry unless such an order lowers it. All this is at 0 K, for perfectly ordered crystals, without zero-point energy, spin–orbit coupling or a Hubbard U. VASP gives the energies, forces and stresses, and our own optimiser moves the atoms and the cell, with the stress corrected for the finite cutoff.", "caveats": ["A partly filled f shell can have several states, which VASP didn't search, so this one may not be the lowest. We haven't tested this functional against measurements on such crystals."]}, "notes": ["Ce's 4f electrons are in the valence. Functionals often place such levels poorly, and we haven't tested optB88-vdW on them.", "A partly filled f shell can have several states, which VASP didn't search, so this one may not be the lowest. We haven't tested this functional against measurements on such crystals."], "caution": "Some of these results are doubtful; see the notes after them.", "structure": {"cell": {"a": 6.502, "b": 7.053, "c": 8.244, "beta": 126.4}, "sites": [["Ce", "4e", 0.1822, 0.1589, 0.2833], ["P", "4e", 0.3085, 0.6633, 0.1954], ["O", "4e", 0.1165, 0.6675, 0.6173], ["O", "4e", 0.1929, 0.5061, 0.2503], ["O", "4e", 0.3328, 0.6062, 0.0255], ["O", "4e", 0.4148, 0.2136, 0.1266]], "relaxed_in": "optB88-vdW", "starting_structure": "a measured one from the Crystallography Open Database", "before_relaxation": {"space_group": "P2_1/c", "cell": {"a": 6.465, "b": 7.016, "c": 8.215, "beta": 126.52}, "sites": [["Ce", "4e", 0.1817, 0.1591, 0.2818], ["P", "4e", 0.3077, 0.6635, 0.1953], ["O", "4e", 0.1171, 0.668, 0.6189], ["O", "4e", 0.195, 0.5055, 0.2492], ["O", "4e", 0.3297, 0.6054, 0.0255], ["O", "4e", 0.416, 0.2164, 0.1268]]}}, "values": {"volume_Å3_per_atom": 12.68, "density_g_per_cm3": 5.13, "formation_energy_eV_per_atom": -3.143, "band_gap_eV": 0.24, "least_direct_gap_eV": 0.24, "magnetic_order": "ferromagnetic", "net_spin_moment_μB_per_formula_unit": 1.0, "largest_atomic_spin_moment_μB": 0.95}, "measured": ["Measured at an unlisted temperature: a = 6.465 Å, b = 7.016 Å, c = 8.215 Å and β = 126.52° (Ni et al., American Mineralogist 80, 21, 1995; COD 9001648). The relaxed volume is 1.6% larger. In the measured cell, the relaxed fractional coordinates put every atom within 0.03 Å of its measured place."], "notes_on_the_results": {"notes": ["Relaxed CePO₄: space group P2_1/c, 24 atoms in the primitive cell, 12.68 Å³ per atom, 5.13 g/cm³", "Neighbours: Ce has 9 O at 2.46 to 2.80 Å [1 more O at 3.21 Å]. P has 4 O (1 at 1.54, 2 at 1.55 and 1 at 1.56 Å). O1 has 1 P at 1.56 Å and 3 Ce (1 at 2.58, 1 at 2.66 and 1 at 2.80 Å). O2 has 1 P at 1.55 Å and 2 Ce at 2.47 and 2.53 Å. O3 has 1 P at 1.55 Å and 2 Ce at 2.47 and 2.58 Å. O4 has 1 P at 1.54 Å and 2 Ce at 2.46 and 2.53 Å.", "Formation energy: −3.143 eV per atom, from fcc Ce (space group Fm-3m), black P (space group Cmce; measured enthalpies usually start from red P or else from white P, which lies higher) and O₂ molecules.", "Magnetism: undecided, since the lowest states are too close to rank with confidence. One has opposed spins and no net moment, and the results here are for another, which is ferromagnetic, with a net moment of 1.00 μB per formula unit (μ₀M = 0.153 T). The moments within atomic spheres, whose radii are about 0.4 of each atom's shortest bond and so grow with it, are Ce 0.95 μB.", "This is the lowest state found from eight collinear starts. On the structure relaxed from parallel spins, rougher runs with fewer k-points give the states these energies in meV per Ce, by the share of Ce–Ce pairs that are opposed: parallel, 0; none at 4.10 Å, all at 4.16 Å, all at 4.32 Å and all at 5.39 Å, +0.7; none at 4.10 Å, all at 4.16 Å, none at 4.32 Å and all at 5.39 Å, +1.1; none at 4.10 Å, none at 4.16 Å, all at 4.32 Å and none at 5.39 Å, +1.1; all at 4.10 Å, none at 4.16 Å, all at 4.32 Å and all at 5.39 Å, +1.7. With the full k-points, and relaxed only where that promised a gain, the best other state lies 0.7 meV per Ce higher. The gap depends on the order: in optB88-vdW and on the same k-points, the other state, with opposed spins and no net moment, has a gap that is 0.07 eV wider. The list leaves out further states, from +2.6 up.", "Band gap (optB88-vdW): 0.24 eV, direct, at the zone-boundary point k = (0.5, 0, 0). Both edges belong to the majority spin. Here k is in the reciprocal axes of the conventional cell."]}, "run_times": {"this_calculation": ["The learned potential PET-MAD, first guess at the structure, which DFT may not use (24 atoms): 14 s on 4 vCPUs (AMD EPYC).", "VASP, optB88-vdW single point, 12 runs: from 2.1 min (24 atoms, 36 k-points, light settings) to 19 min (24 atoms, 96 k-points, spin-polarised) on 32 vCPUs, summing to 2.0 h.", "The learned potential PET-OMat, finite-difference Hessian to precondition DFT's relaxation (24 atoms): 9 s on 4 vCPUs (AMD EPYC).", "VASP, optB88-vdW relaxation (24 atoms, 36 k-points, spin-polarised, 4 steps): 12 min on 32 vCPUs (Intel Xeon).", "VASP, optB88-vdW single point with band energies (24 atoms, 72 k-points, bands at 136 k-points, spin-polarised): 18 min on 32 vCPUs (AMD EPYC).", "Together these used 80 vCPU-hours."]}}